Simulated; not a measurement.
{"formula": "Ag5Sb4", "space_group": "I4/mmm", "property": "Mössbauer parameters", "of": {"nucleus": "121Sb"}, "method": {"name": "r²SCAN", "program": "dft", "known_error": "In our tests its isomer shifts missed 16 measured ones by 0.5 mm/s on average, and its quadrupole couplings missed 83 measured ones of various elements, three of them Sb's, by 10% in the median."}, "notes": ["The parameters are for atoms at rest. Velocities are for the γ ray of 37.13 keV. The coupling is eQVzz, for the ground level's tabulated quadrupole moment Q of −543 mb (Stone, IAEA, INDC(NDS)-0833, 2021).", "The isomer shift is against InSb, from the density at the nucleus by a straight line that is fitted to the measured shifts of 16 sites. In our tests that line put InSb itself at +0.47 mm/s, and not at zero. How well it ranks similar crystals hasn't been tested.", "Spin–orbit coupling is left out, which can move the gradients at and beside Sb. In our tests it moved some heavy elements' by next to nothing, and Bi's in Bi₂Se₃ by over half."], "values": {"sites": {"Sb": {"isomer_shift_mm_per_s": -3.46, "quadrupole_coupling_mm_per_s": -4.28, "Vzz_1e21_V_per_m2": 9.76, "asymmetry": 0.08, "Vzz_axis": "at right angles to c"}}}, "structure": {"cell": {"a": 9.494, "c": 4.381}, "sites": [["Ag", "2a", 0, 0, 0], ["Ag", "8h", 0.3407, 0.3407, 0], ["Sb", "8i", 0.2995, 0, 0]], "relaxed_in": "r²SCAN", "starting_structure": "a calculated one from the Alexandria database"}, "ground_state": {"method": "r²SCAN", "program": "dft", "energy_above_hull_meV_per_atom": 145, "magnetic_order": "none"}, "notes_on_the_results": {"notes": ["By Löwdin's projections, Sb's valence shell holds 1.89 s and 3.51 p electrons, of which the p orbital along the axis of Vzz holds 1.14 electrons, and the two across it 1.19 each on average. These counts move charge from anions to cations, so they compare only between sites with like neighbours, and to about 0.03 electron. In our tests an imbalance of under 0.2 electron followed the gradient poorly. In a few test crystals an s electron was worth about −19 mm/s of shift, and a p electron +1."]}, "run_times": {"this_property": ["r²SCAN single point with electric field gradients (9 atoms, 2,187 k-points): 27 s on 16 vCPUs (Intel Xeon).", "r²SCAN single point with electric field gradients (9 atoms, 1,029 k-points): 49 s on 4 vCPUs (Intel Xeon).", "r²SCAN single point (9 atoms, 648 k-points): 56 s on 4 vCPUs (Intel Xeon).", "Together these used 14 vCPU-minutes."]}}